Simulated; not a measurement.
{"formula": "Ca7As3N2", "space_group": "Cmmm", "property": "electric field gradients and quadrupole couplings", "method": {"name": "r²SCAN+rVV10", "program": "dft", "known_error": "In our tests on 74 crystals, 83 quadrupole couplings of various elements lay typically 10% from the measured ones, and within 25% four times in five, though small ones can be far off."}, "notes": ["The gradients are for atoms at rest. Vzz is the tensor's principal value of largest size. A coupling is the size of eQVzz/h, for the isotope's tabulated quadrupole moment Q (Stone, IAEA, INDC(NDS)-0833, 2021). A site's number counts its element's sites in the structure's order."], "caution": "Some of these results are doubtful; see the notes after them.", "values": {"sites": {"Ca1": {"Vzz_1e21_V_per_m2": -9.36, "asymmetry": 0.06, "isotope": "43Ca", "quadrupole_coupling_size_MHz": 9.23, "highest_NQR_line_MHz": 1.98}, "Ca2": {"Vzz_1e21_V_per_m2": -2.65, "asymmetry": 0.36, "isotope": "43Ca", "quadrupole_coupling_size_MHz": 2.61, "highest_NQR_line_MHz": 0.552}, "Ca3": {"Vzz_1e21_V_per_m2": -9.09, "asymmetry": 0.08, "isotope": "43Ca", "quadrupole_coupling_size_MHz": 8.97, "highest_NQR_line_MHz": 1.92}, "Ca4": {"Vzz_1e21_V_per_m2": -11.5, "asymmetry": 0.09, "isotope": "43Ca", "quadrupole_coupling_size_MHz": 11.4, "highest_NQR_line_MHz": 2.43}, "As1": {"Vzz_1e21_V_per_m2": 2.46, "asymmetry": 0.92, "Vzz_axis": "along b", "isotope": "75As", "quadrupole_coupling_size_MHz": 18.5, "highest_NQR_line_MHz": 10.5}, "As2": {"Vzz_1e21_V_per_m2": 6.17, "asymmetry": 0.69, "Vzz_axis": "along b", "isotope": "75As", "quadrupole_coupling_size_MHz": 46.4, "highest_NQR_line_MHz": 25.0}, "N": {"Vzz_1e21_V_per_m2": -1.21, "asymmetry": 0.5, "isotope": "14N", "quadrupole_coupling_size_MHz": 0.596, "highest_NQR_line_MHz": 0.521}}}, "structure": {"cell": {"a": 4.744, "b": 24.042, "c": 4.594}, "sites": [["Ca", "2a", 0, 0, 0], ["Ca", "4i", 0, 0.1981, 0], ["Ca", "4i", 0, 0.401, 0], ["Ca", "4j", 0, 0.0987, 0.5], ["As", "2c", 0.5, 0, 0.5], ["As", "4j", 0, 0.3147, 0.5], ["N", "4i", 0, 0.0995, 0]], "relaxed_in": "r²SCAN+rVV10", "starting_structure": "a calculated one from the Alexandria database"}, "ground_state": {"method": "r²SCAN+rVV10", "program": "dft", "energy_above_hull_meV_per_atom": 110, "magnetic_order": "none"}, "notes_on_the_results": {"notes": ["At As1, a coarser mesh of k-points changes the gradient by 14%.", "At As2, a coarser mesh of k-points changes the gradient by 15%.", "By Löwdin's projections, As1's p orbital along the axis of Vzz holds 1.36 electrons, and the two across it 1.41 each on average; As2's p orbital along the axis of Vzz holds 1.29 electrons, and the two across it 1.41 each on average. These counts move charge from anions to cations, so they compare only between sites with like neighbours, and to about 0.03 electron. In our tests an imbalance of under 0.2 electron followed the gradient poorly.", "At Ca1, Ca2, Ca3, Ca4 and N, a coarser mesh of k-points may change the gradient by up to a quarter, or by 0.04 × 10²¹ V/m² where it is small.", "Where the asymmetry is near 1, Vzz's sign and axis say little."]}, "run_times": {"this_property": ["r²SCAN+rVV10 single point with electric field gradients, 2 runs (12 atoms): 10 s (720 k-points) and 20 s (336 k-points) on 16 vCPUs.", "r²SCAN+rVV10 single point (12 atoms, 336 k-points): 20 s on 16 vCPUs (AMD EPYC).", "Together these used 13 vCPU-minutes."]}}